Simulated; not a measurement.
{"formula": "KZr2Se6", "space_group": "Immm", "property": "optical response and colour of a metal", "method": {"name": "r²SCAN+rVV10", "program": "dft", "known_error": "In our tests on 21 metals, its reflectance near 633 nm missed the measured one by 4 percentage points in the median, but by 19 to 28 in copper, TiN and AuAl₂, and in an earlier test by 38 in VN."}, "notes": ["The spectrum is that of independent particles, without local fields or spin–orbit coupling. The free electrons' damping isn't calculated, but taken as 0.1 eV. The transitions between bands are smeared by 0.1 eV, and their lifetimes, which would smooth peaks and dips, are left out.", "The lowest plasmon is taken as the first energy at which ε₁ rises through zero with an ε₂ under 2, or under 5 if that zero is sharp. The strongest peak of energy loss can lie far higher. Over 8 eV ε₁ often grazes zero, so the plasmon can be many eV wide, and another zero could have counted. Its energy hasn't been tested against measurement."], "caution": "Some of these results are doubtful; see the notes after them.", "values": {"unscreened_plasma_energy_of_free_electrons_eV": 4.42, "least_unscreened_plasma_energy_over_polarisations_eV": 0.11, "polarisation_of_plasmon_and_onset": "along b", "lowest_plasmon_eV": 16.22, "interband_onset_eV": 1.46, "reflectance_percent": {"450 nm": 26, "550 nm": 36, "633 nm": 39, "650 nm": 39}, "permittivity_at_633_nm": {"ε1": 4.8, "ε2": 3.9}, "dip_in_reflectance": {"wavelength_nm": 400, "reflectance_percent": 26}, "interband_ε2": {"0.5 eV": 0.0, "0.75 eV": 0.18, "1 eV": 0.33, "1.25 eV": 0.83, "1.5 eV": 2.0, "2 eV": 3.8, "3 eV": 4.1, "5 eV": 8.8}, "colour_CIELAB": {"L*": 66, "a*": 1, "b*": 13, "C*": 13}, "sunlight_absorbed_by_an_opaque_piece_percent": 59, "daylight_through_a_10_nm_film_percent": 54, "width_of_hyperbolic_range_eV": 1.6, "absorption_of_a_small_sphere_in_water_um2_per_um3": {"400 to 700 nm": 16, "700 to 1350 nm": 2.2}, "mean_interband_ε2_from_800_to_2500_nm": 0.62}, "structure": {"cell": {"a": 3.777, "b": 5.336, "c": 22.134}, "sites": [["K", "2a", 0, 0, 0], ["Zr", "4i", 0, 0, 0.1811], ["Se", "4j", 0.5, 0, 0.2704], ["Se", "8l", 0, 0.2518, 0.3896]], "relaxed_in": "r²SCAN+rVV10", "starting_structure": "a calculated one, made by putting other elements into a structure from the Materials Project or the Crystallography Open Database and relaxing it with the learned potential PET-OMat"}, "ground_state": {"method": "r²SCAN+rVV10", "program": "dft", "energy_above_hull_meV_per_atom": 0, "magnetic_order": "none"}, "notes_on_the_results": {"notes": ["A reflectance is a flat surface's at normal incidence, and the colour is that of its mirror reflection in daylight. They and ε are means over polarisations. The film is free-standing, and the sunlight is AM1.5G. The sphere is far smaller than the wavelength, and a value for a range is a mean over photon energy. The dip is the lowest clear local minimum from 390 to 750 nm, and its place is only rough.", "The crystal is so anisotropic that the film is calculated from the whole tensor of ε, and not from its mean. The film's value is the daylight that passes through flat grains which are much wider than the wavelength, averaged over all their orientations, for unpolarised light that falls face on. A single crystal 10 nm thick would pass 45 to 61%, depending on its orientation. A film whose grains are far smaller than its thickness would pass 55%, by Bruggeman's effective medium. We haven't tested either model of the grains against a measured film, and grains of a size between them can give a value outside both.", "The free electrons' plasma energy is 4.42 eV (0.4 along a, 7.6 along b and 0.1 along c). The plasmon is given for light polarised along b, where the crystal conducts best. That polarisation's ε₁ first rises through zero at 2.65 eV, but with an ε₂ of 4.1 that is too damped to count as a plasmon. With such a loss a zero counts only if its width is under a fifth of its energy, and this one's width is 1.10 eV. The lowest zero that is sharp, or has little loss, is the plasmon at 16.22 eV.", "Up to 8 eV, the mean ε₂ of the transitions between bands has local peaks of 4.1 at 2.2 eV and 12 at 4.0 eV. For light polarised along b, the ε₂ of the transitions between bands first reaches 1 at 1.46 eV. A clear window, in which it stays under 1 just above the plasmon, is looked for only where the plasmon lies under 5 eV.", "At 633 nm, by axis, ε is 9.9 + 4.1i along a, −5.5 + 6.0i along b and 10 + 1.6i along c. Depending on the polarisation, it reflects 29% along a, 60% along b and 28% along c, a contrast of 32 points.", "Between 0.5 and 5 eV, a small sphere of it in water absorbs with its most prominent peak at 2.36 eV, where its cross-section for each volume is 23 μm² per μm³ and ε is −2.5 + 4.3i for the polarisation that absorbs most. By 5 eV that cross-section has risen further, to 49. The sphere's plasmon needs ε₁ near −3.5 and a small ε₂.", "From 0.3 eV, the lowest energy that is looked at, to 1.90 eV the crystal is hyperbolic: ε₁ is negative for one polarisation and positive for another, and in both larger in size than ε₂. The loss matters least at 1.16 eV, where ε is 12 + 0.92i along a, −34 + 4.4i along b and 8.3 + 0.11i along c. Its upper end is set by the negative ε₁, and just beyond it ε is −5.8 + 5.8i along b.", "Its free electrons move almost only along one direction. Such a metal often opens a gap by a Peierls distortion, which needs a larger cell or less symmetry than the relaxation allows."]}, "run_times": {"this_property": ["r²SCAN+rVV10 single point with independent-particle optics (9 atoms, 336 k-points, 84-point k-mesh for the optics, 139 bands, k·p interpolation between the k-points): 93 s on 4 vCPUs (Intel Xeon)."]}}